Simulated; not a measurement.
{"formula": "Re3Fe2", "space_group": "P4_132", "property": "electric field gradients and quadrupole couplings", "method": {"name": "r²SCAN", "program": "dft", "known_error": "In our tests on 74 crystals, none a known magnet or with a U, 83 quadrupole couplings lay typically 10% from the measured ones, but small ones can be far off, and in four salts with nearly degenerate d orbitals Fe's Mössbauer splittings were mostly 1.6 to 3 times too large."}, "notes": ["The gradients are for atoms at rest. Vzz is the tensor's principal value of largest size. A coupling is the size of eQVzz/h, for the isotope's tabulated quadrupole moment Q (Stone, IAEA, INDC(NDS)-0833, 2021). The gradients are calculated with harder PAW data than usual, which can change the gradients at elements other than Re by about a tenth.", "Spin–orbit coupling is left out, which can move the gradients at and beside Re. In our tests it moved some heavy elements' by next to nothing, and Bi's in Bi₂Se₃ by over half.", "The gradients are those of the magnetic state, whose order, uneven filling of the orbitals or slight distortion can give a site a gradient or an asymmetry that the structure's symmetry forbids. Where it makes a site's atoms differ, the largest is given. An NQR line leaves out the hyperfine field of that order, which would split it.", "The remaining notes are on the crystal's structure and ground state.", "r²SCAN puts the magnetic metals Cr, Fe and Co too low in energy beside many of their compounds, so one that has been made can seem unstable, most of all where that element is among its competing phases.", "r²SCAN can give a metal moments that are too large, or that the real one lacks, and can choose the wrong order."], "caution": "Some of these results are doubtful; see the notes after them.", "values": {"sites": {"Re": {"Vzz_1e21_V_per_m2": 19.3, "asymmetry": 0.36, "Vzz_axis": "along ⟨100⟩", "isotope": "187Re", "quadrupole_coupling_size_MHz": 903, "highest_NQR_line_MHz": 264}, "Fe": {"Vzz_1e21_V_per_m2": 1.1, "asymmetry": 0.0}}}, "structure": {"cell": {"a": 6.418}, "sites": [["Re", "12d", 0.125, 0.1989, 0.4489], ["Fe", "8c", 0.0606, 0.0606, 0.0606]], "relaxed_in": "r²SCAN", "starting_structure": "a calculated one from the Materials Project"}, "ground_state": {"method": "r²SCAN", "program": "dft", "energy_above_hull_meV_per_atom": 100, "magnetic_order": "ferromagnetic"}, "notes_on_the_results": {"notes": ["By Löwdin's projections, Re's d orbitals hold 6.02 electrons, and dxy + dx²−y² − (dxz + dyz)/2 − dz² is +0.03, with z along the axis of Vzz. These counts move charge from anions to cations, so they compare only between sites with like neighbours, and to about 0.03 electron. A positive imbalance makes Vzz more positive, but uneven p orbitals, which aren't counted, often outweigh it.", "At Fe, a coarser mesh of k-points may change the gradient by up to a quarter, or by 0.04 × 10²¹ V/m² where it is small."]}, "run_times": {"this_property": ["r²SCAN single point with electric field gradients, 2 runs (20 atoms, spin-polarised, 800 eV cutoff): 3.7 min (500 k-points) and 4.0 min (686 k-points) on 16 vCPUs (AMD EPYC).", "r²SCAN single point (20 atoms, 432 k-points, spin-polarised): 49 s on 16 vCPUs (AMD EPYC).", "Together these used 2.3 vCPU-hours."]}}